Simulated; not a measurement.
{"formula": "TlIF", "space_group": "P2_1/c", "property": "Bader charges", "method": {"name": "r²SCAN+rVV10, with Bader's analysis of the density", "program": "our DFT code", "known_error": "In our tests on over 100 crystals, our DFT code's and VASP's mean charges of an element differed by 0.01 e in the median, and by about 0.3 e at most, in perchlorates, where our DFT code's match a calculation with all the electrons."}, "notes": ["A Bader charge is not an oxidation state: in a salt it's usually smaller, and in an alloy it also counts how the atoms share the space.", "Our own script averages the atoms' charges, and gives any maximum of the density on a bond between two like atoms of a non-metal or metalloid to those atoms.", "The values leave out spin–orbit coupling.", "The remaining notes are on the crystal's structure and ground state.", "The gap of a halide in r²SCAN+rVV10 is typically 25 to 35% too narrow, by our tests.", "With spin–orbit coupling a gap in r²SCAN+rVV10 is usually too narrow, so it needn't be nearer the real one than the gap without."], "values": {"mean_charges_e": {"Tl": 0.78, "I": 0.0, "F": -0.78}, "mean_basin_volumes_Å3": {"Tl": 30.0, "I": 38.9, "F": 15.0}}, "structure": {"cell": {"a": 7.611, "b": 7.119, "c": 7.026, "beta": 118.2}, "sites": [["Tl", "4e", 0.1909, 0.094, 0.412], ["I", "4e", 0.3408, 0.5958, 0.4953], ["F", "4e", 0.0242, 0.7252, 0.9397]], "relaxed_in": "r²SCAN+rVV10", "starting_structure": "a calculated one from the Alexandria database"}, "ground_state": {"method": "r²SCAN+rVV10", "program": "our DFT code", "energy_above_hull_meV_per_atom": 56, "magnetic_order": "none"}, "run_times": {"this_property": ["Our DFT code, r²SCAN+rVV10 single point with Bader charges (12 atoms, 120 k-points): 8 s on 16 vCPUs (AMD EPYC)."]}}